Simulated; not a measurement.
{"formula": "MnPt", "space_group": "P4/mmm", "property": "dilute substitutional solute", "of": {"solute": "V"}, "method": {"name": "r²SCAN supercell, relaxed in a fixed cell and corrected for its strain", "program": "dft", "known_error": "In pure non-magnetic metals, plain r²SCAN missed 22 measured heats of solution by 0.13 eV on average and up to 0.5, 32 changes of volume by 0.6 Å³ and up to 3.8, with transition metals' the worst, and 18 bindings with a vacancy by 0.07 eV and up to 0.2, and all three heats at saturation were 0.3 to 0.7 eV too high; no compound was checked; no magnet was checked in this functional."}, "notes": ["Those differ slightly, which adds to the error of any difference between the runs, and can by itself fail a check.", "One atom of V took the place of one of Mn or Pt in an antiferromagnetic supercell of 48 atoms that repeats every 9.3 Å, and the atoms were relaxed in the fixed cell. Each of two unlike sites was calculated.", "No site between the atoms was calculated. Each relaxation kept its starting symmetry, so a lower form with less would have been missed. Zero-point motion and the entropy of vibrations are left out.", "The values leave out spin–orbit coupling.", "The remaining notes are on the crystal's structure and ground state.", "r²SCAN can give a metal moments that are too large, or that the real one lacks, and can choose the wrong order.", "r²SCAN's large moments on Mn made several metals' volumes over 5% too large in our tests."], "values": {"replaces": "Mn", "heat_of_solution_from_its_element_eV": -0.92, "chemical_potential_of_the_replaced_atom_for_that_heat_from_its_element_eV": -1.23, "heat_of_solution_at_saturation_eV": 0.15, "change_of_volume_Å3_per_solute_atom": 0.0, "solute_moment_μB": 2.2}, "structure": {"cell": {"a": 2.834, "c": 3.659}, "sites": [["Mn", "1a", 0, 0, 0], ["Pt", "1d", 0.5, 0.5, 0.5]], "relaxed_in": "r²SCAN", "starting_structure": "a measured one from the Crystallography Open Database"}, "ground_state": {"method": "r²SCAN", "program": "dft", "energy_above_hull_meV_per_atom": 0, "magnetic_order": "antiferromagnetic"}, "notes_on_the_results": {"notes": ["Its heat of solution on Mn is −0.92 eV, counted from bcc V (space group Im-3m), so dissolving it gives off heat. That is for the growth of the host that favours the solute most, with a chemical potential, counted from the element at 0 K, of −1.23 eV for Mn, in equilibrium with solid Mn₃Pt₅ (structure by analogy). It would be 0.55 eV on Pt, in the growth that favours each. At saturation the heat on Mn is 0.15 eV, with chemical potentials, counted from the elements at 0 K, of −0.87 eV for V and −1.03 eV for Mn, in equilibrium with solid VPt from the Materials Project. The higher that is, the less dissolves.", "Relaxing moves the nearest atoms: 8 Pt by 0.02 Å outwards on average; 4 Mn by 0.05 Å inwards on average. By the cell's stress and the host's bulk modulus, each atom of V would hardly change the crystal's volume, by 0.0 Å³. The V has a moment of 2.22 μB. A real solute's may fluctuate or be screened, which this calculation can't show, and its size and heat depend on it."]}, "run_times": {"this_property": ["Choice of a supercell: 3 s on 16 vCPUs (Intel Xeon).", "r²SCAN single point, 3 runs (4 atoms, 2,592 k-points, spin-polarised): 36 to 39 s each on 4 vCPUs (AMD EPYC), summing to 1.9 min.", "r²SCAN single point, 5 runs (48 atoms, spin-polarised): from 47 s (3×3×3 k-mesh) to 5.7 min (216 k-points) on 16 vCPUs (AMD EPYC), summing to 13 min.", "r²SCAN relaxation in a fixed cell, 4 runs (48 atoms, 3×3×3 k-mesh, spin-polarised): from 71 s (4 steps) to 4.8 min (8 steps) on 16 vCPUs, summing to 8.8 min.", "r²SCAN single point (48 atoms, 3×3×3 k-mesh, spin-polarised): 4.7 min on 16 vCPUs (AMD EPYC).", "Together these used 7.3 vCPU-hours.", "Its runs, timed or not, include those on the perfect crystal, but not any shared ones behind its elements' energies and its competing phases."]}}